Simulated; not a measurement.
{"formula": "ScCoPdSn", "space_group": "F-43m", "property": "Bader charges", "method": {"name": "r²SCAN, with Bader's analysis of the density", "program": "our DFT code", "known_error": "In our tests on over 100 crystals, our DFT code's and VASP's mean charges of an element differed by 0.01 e in the median, and by about 0.3 e at most, in perchlorates, where our DFT code's match a calculation with all the electrons."}, "notes": ["A Bader charge is not an oxidation state: in a salt it's usually smaller, and in an alloy it also counts how the atoms share the space.", "Our own script averages the atoms' charges, and gives any maximum of the density on a bond between two like atoms of a non-metal or metalloid to those atoms.", "Electrons between the atoms, as in an electride, count as an atom's unless the density has a maximum there.", "The values leave out spin–orbit coupling.", "The remaining notes are on the crystal's structure and ground state.", "r²SCAN puts the magnetic metals Cr, Fe and Co too low in energy beside many of their compounds, so one that has been made can seem unstable, most of all where that element is among its competing phases.", "r²SCAN can give a metal moments that are too large, or that the real one lacks, and can choose the wrong order."], "caution": "The crystal's structure or ground state is in some doubt; see the notes after the results.", "values": {"mean_charges_e": {"Sc": 1.53, "Co": -0.37, "Pd": -1.1, "Sn": -0.06}, "mean_basin_volumes_Å3": {"Sc": 10.5, "Co": 15.6, "Pd": 20.2, "Sn": 20.0}}, "structure": {"cell": {"a": 6.424}, "sites": [["Sc", "4a", 0, 0, 0], ["Co", "4c", 0.25, 0.25, 0.25], ["Pd", "4d", 0.75, 0.75, 0.75], ["Sn", "4b", 0.5, 0.5, 0.5]], "relaxed_in": "r²SCAN", "starting_structure": "a calculated one from the Open Quantum Materials Database"}, "ground_state": {"method": "r²SCAN", "program": "our DFT code", "energy_above_hull_meV_per_atom": 53, "magnetic_order": "antiferromagnetic", "kind_of_order_is_decided_in_this_method": false}, "notes_on_the_results": {"notes": ["The remaining notes are on the crystal's structure and ground state.", "The magnetic order is undecided, since the lowest states are too close to rank with confidence.", "In its magnetic order, a distortion strains the crystal by up to 0.4%, which is averaged out in the structure that is given."]}, "run_times": {"this_property": ["Our DFT code, r²SCAN single point with Bader charges (8 atoms, 1,728 k-points, spin-polarised): 48 s on 16 vCPUs (AMD EPYC)."]}}